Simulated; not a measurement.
{"formula": "SnMoO2", "space_group": "P2/c", "property": "Bader charges", "method": {"name": "r²SCAN+U (U = 2.7 eV on Mo), with Bader's analysis of the density", "program": "our DFT code", "known_error": "In our tests on over 100 crystals, our DFT code's and VASP's mean charges of an element differed by 0.01 e in the median, and by about 0.3 e at most, in perchlorates, where our DFT code's match a calculation with all the electrons."}, "notes": ["A Bader charge is not an oxidation state: in a salt it's usually smaller, and in an alloy it also counts how the atoms share the space.", "Our own script averages the atoms' charges, and gives any maximum of the density on a bond between two like atoms of a non-metal or metalloid to those atoms.", "Electrons between the atoms, as in an electride, count as an atom's unless the density has a maximum there.", "The values leave out spin–orbit coupling.", "The remaining notes are on the crystal's structure and ground state.", "In r²SCAN+U, our DFT code puts Mo₂O₃, of which our lists have no measured sample, 0.2 eV per Mo below a mixture of Mo and MoO₂, with the metal at its fitted energy. VASP, whose U acts on other orbitals, puts it 0.1 eV above. So the energy of a reaction in which trivalent Mo changes its valence is unsure by a few tenths of an eV per Mo, which can bear on the energy above the hull.", "r²SCAN+U can choose the wrong magnetic order, or give one to a crystal that really has none."], "caution": "The crystal's structure or ground state is in some doubt; see the notes after the results.", "values": {"mean_charges_e": {"Sn": 0.68, "Mo": 1.93, "O": -1.31}, "mean_basin_volumes_Å3": {"Sn": 23.2, "Mo": 12.7, "O": 12.4}}, "structure": {"cell": {"a": 6.979, "b": 3.209, "c": 5.638, "beta": 105.93}, "sites": [["Sn", "2e", 0, 0.2384, 0.25], ["Mo", "2f", 0.5, 0.7386, 0.25], ["O", "4g", 0.3418, 0.2381, 0.3656]], "relaxed_in": "r²SCAN+U (U = 2.7 eV on Mo)", "starting_structure": "a calculated one from the Alexandria database"}, "ground_state": {"method": "r²SCAN+U", "program": "our DFT code", "energy_above_hull_meV_per_atom": 75, "magnetic_order": "antiferromagnetic"}, "notes_on_the_results": {"notes": ["The remaining notes are on the crystal's structure and ground state.", "The crystal's relaxation began in space group C2/m with 4 atoms in the primitive cell, and didn't keep that symmetry.", "A U works against bonds between atoms of Mo or W, and favours moments in their place. In this crystal, atoms of Mo or W have moments, and their polyhedra share edges or faces. Not all such neighbours really bond. But if these do, their moments, their couplings and the gap may be false, and a form with shorter bonds may be more stable. An oxide may also seem much more stable than it is: of 36 with such moments, the U lowered the energy above the hull in 28, and by over 100 meV per atom in 11.", "The crystal comes out as a metal with its U, which suits insulators: a U favours moments, and an order of charges or orbitals that would open a gap can be missed."]}, "run_times": {"this_property": ["Our DFT code, r²SCAN+U single point with Bader charges (16 atoms, 1,152 k-points, spin-polarised): 1.8 min on 16 vCPUs (AMD EPYC)."]}}